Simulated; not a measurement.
{"formula": "Mg3Pd2In2", "space_group": "R-3m", "property": "orbital make-up of the electronic states", "method": {"name": "r²SCAN, with Löwdin's projections of the states", "program": "our DFT code", "known_error": "In our tests on 61 crystals, our DFT code and VASP agreed within 0.05 eV on a centre and 1 point on a share nine times in ten, but another choice of orbitals often changes a share by 10 to 60% of itself, and typically moves a centre by 0.1 eV, or by 0.3 for an early metal's d and 0.7 for a metal's p."}, "notes": ["Our DFT code projects the states on free atoms' orbitals, made orthogonal by Löwdin's method, and our own script averages over energy, so counts and shares are approximate.", "A shell's centre is the mean energy of the middle 80% of its filled states, over all its element's atoms, and its marks are the means around their 10% and 90% points. Its count includes its share of the bonds, so a formally empty shell has one too.", "Energies are from the Fermi level, and states are counted down to −12 eV, or −17 for In 5s and In 5p. A shell may have gaps between its marks, so its centre is a mean and needn't be a level. Weight in a distant band can pull a mark far out, and the centre too.", "Densities of states are of both spins, and are converged to about 5%, except beside narrow peaks and in dips. Those at the Fermi level are averaged over about 0.1 eV, so beside a steep edge they take in its tail.", "The rest of the states lies in shells that aren't named, such as most elements' outer s, or in no orbital, as between the atoms. Most metals' empty p shells aren't projected on, so their neighbours' counts and shares take in part of that weight.", "These states are calculated without spin–orbit coupling, which would split In 5p."], "values": {"filled_shells": {"Pd 4d": {"electrons_per_atom": 9.5, "centre_eV": -3.41, "lower_mark_eV": -4.4, "upper_mark_eV": -2.4}, "In 5s": {"electrons_per_atom": 1.4, "centre_eV": -5.91, "lower_mark_eV": -8.0, "upper_mark_eV": -1.6}, "In 5p": {"electrons_per_atom": 2.9, "centre_eV": -2.76, "lower_mark_eV": -5.7, "upper_mark_eV": -0.5}}, "states_at_the_fermi_level_per_eV_per_atom": 0.26, "mean_states_per_eV_per_atom_in_ranges_from_the_fermi_level": {"−1.5 to 0 eV": 0.36, "−0.3 to 0 eV": 0.29, "0 to 0.3 eV": 0.23, "0 to 1.5 eV": 0.25}, "shares_at_the_fermi_level_percent": {"In 5p": 56, "Pd 4d": 13, "In 5s": 8, "the rest": 24}, "states_at_the_fermi_level_per_eV_per_atom_of_its_element": {"Pd 4d": 0.12, "In 5s": 0.071, "In 5p": 0.5}}, "structure": {"cell": {"a": 4.658, "c": 21.425}, "sites": [["Mg", "3a", 0, 0, 0], ["Mg", "6c", 0, 0, 0.1361], ["Pd", "6c", 0, 0, 0.2623], ["In", "6c", 0, 0, 0.4013]], "relaxed_in": "r²SCAN", "starting_structure": "a calculated one from the Alexandria database"}, "ground_state": {"method": "r²SCAN", "program": "our DFT code", "energy_above_hull_meV_per_atom": 0, "magnetic_order": "none"}, "notes_on_the_results": {"notes": ["Within 1.5 eV of the Fermi level the density of states, per eV and atom and averaged over about 0.1 eV, is highest (0.41) at −1.10 eV. Within 1.5 eV of the Fermi level it is lowest (0.20) at +0.30 eV."]}, "run_times": {"this_property": ["Our DFT code, r²SCAN single point with density of states (7 atoms, 9×9×9 k-mesh, 17×17×17 k-mesh for the density of states): 19 s on 16 vCPUs (AMD EPYC)."]}}